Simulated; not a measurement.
{"property": "core-level binding energies and their shifts (XPS)", "surface": "bare monoclinic ZrO₂(-111)", "species": "Hf(NEtMe)4 (tetrakis(ethylmethylamido)hafnium), adsorbed whole. Its Hf is bonded to 2 O of the surface; 2 of its N are each bonded to 1 Zr of the surface; 1 of its H is bonded to 1 Zr of the surface; 1 of its C is bonded to 1 Zr of the surface.", "structure_from": "r²SCAN+rVV10 in our DFT code relaxed it, after a search with a learned potential. It's the lowest structure found in which the adsorbate stays whole, and its reactions, which may lead lower, weren't searched for. In that functional it lies at -3.62 eV from the clean slab and the free adsorbate.", "series": ["Core levels after adsorption of compounds of Hf on bare monoclinic ZrO₂(-111), changing the ligands", "Core levels after adsorption of Hf(NEtMe)4 on bare oxides, changing the oxide", "Core levels after adsorption of Hf(NEtMe)4 on monoclinic ZrO₂(-111), changing how the surface is ended"], "slab": "The slab was cut from the bulk crystal, with 3 trilayers, of which the lowest is held. Its back is bare and relaxed. Here its cell has 72 O, 36 Zr, Hf, 12 C, 4 N and 32 H in all, on 1.33 nm², which makes 0.75 of the added species per nm².", "definition": "A binding energy is the energy that takes one electron out of that atom's core shell, with the other electrons relaxed and the nuclei held, as in the main line of an X-ray photoelectron spectrum (XPS). It counts from the clean face's vacuum level, with the substrate's own lines held where they are on the clean face, as spectra are aligned in practice. A measured spectrum counts from the sample's Fermi level, and so lies several eV lower, so it's the distances between the lines here, the substrate's included, that compare with one. A shift is this line less the other, so that a positive one is a higher binding energy. Its initial-state part is the change in the depth of the shell's Kohn–Sham level without a hole, and its final-state part is the rest, which is negative where the hole is better screened. Satellites, multiplets and vibrations are left out.", "method": "Plane-wave PAW DFT in VASP 6.6.1, in r²SCAN, HSE06 and PBEsol, all on that one structure, with a cutoff of 450 eV, real-space projectors, Gaussian smearing of 0.05 eV, the Γ point, and the Coulomb kernel cut off across the vacuum. The PAW files are O, Zr_sv, Hf_sv_GW, C, N_GW and H. Each energy is the difference of two self-consistent total energies, with and without the hole (ΔSCF). The hole is spherical and has no spin, and the rest of the core is frozen. The runs have no spin. The electron leaves the slab. Our own classical correction turns the thin slab, with a hole in every cell, into a thick solid with one hole. It treats the hole as a charge in a layered dielectric (after Komsa and Pasquarello, Phys. Rev. Lett. 110, 095505, 2013), whose permittivity is the slab's own answer to a field in r²SCAN. With a hole the bands' fillings are held, with few or no empty bands, so VASP's warnings of too few bands and of their order are expected. The energy is minimised until a step gains under 3 meV, or for at most 16 steps (twice, if those still gain over 30), in PBEsol from the ground state's orbitals, and then in each other functional from the last one's. That aims at the state which grows out of the ground state, though where the hole pulls an empty level down, electrons can drift into it. Charges are Bader's, from critic2, and count the hole's own. They're only a rough guide to a shift, since a hole makes its atom's basin swell, and the border between two atoms of one element moves easily. So a species' gain of Bader electrons overstates what the hole draws from the slab, most of all where its atom is bonded to the surface. A bond here is a distance within about 0.4 Å of the sum of two covalent radii.", "scale": "The calculation gives only differences, so each functional is made to match one measured line of each element, which no shift depends on: Hf 4f7/2 at 14.2 eV from the Fermi level in hafnium (as given by the X-Ray Data Booklet), with HSE06 made to match r²SCAN on HfCl4 gas instead; N 1s at 405.52 eV in NH3 gas (as given by Jana and Herbert, 2023); C 1s at 290.84 eV in CH4 gas (as given by Wang and Chong, 2025); Zr 3d5/2 at 178.8 eV from the Fermi level in zirconium (as given by the X-Ray Data Booklet), with HSE06 made to match r²SCAN on ZrCl4 gas instead; O 1s at 539.9 eV in H2O gas (as given by Ozaki et al., 2016). ", "known_errors": "Our lab check was on OH, water and small molecules on oxides, half of them on TiO₂. r²SCAN missed 14 measured shifts between two lines of one element in one sample by 0.30 eV on average, or 11% of their mean size (HSE06 by 0.31 eV and PBEsol by 0.29 eV), and by 1.1 at most, and had the right sign in 14 of the 14 of 0.2 eV or more. It missed 4 distances between lines of unlike elements by 0.34 eV on average, or 0.16% (HSE06 by 0.26 eV and PBEsol by 0.53 eV), and by 0.5 at most. That met our own marks. It had no case like this one, with such a species on this sort of substrate, so these values' errors may be larger. A transition metal's own line in a compound is less sure: r²SCAN missed 6 measured shifts of Ti, Cr, Fe and Co between gases by 0.45 eV on average, or 18% (HSE06 by 0.30 eV). The scale of Hf and Zr is set in a metallic crystal, and carries over to other materials less well. On such scales r²SCAN's binding energies of gases were off from measurements by -0.1 to +0.1 eV for Sn, -1.2 to -0.3 eV for Ti, -1.1 to -0.3 eV for Cr, +0.3 to +0.4 eV for Fe and +0.2 to +0.9 eV for Co (at most 0.3%), and no other element was tested. A distance between such a line and another element's has that error too, and shifts between like compounds should be surer. On the molecules by which we chose the PAW files, r²SCAN's shifts differed on average from those of all-electron PySCF, whose whole core relaxes, by 0.04 eV for Hf (2%; 3 molecules; 0.25 eV in the final-state part alone), 0.04 eV for N (1%; 8 molecules; 0.02 eV in the final-state part alone), 0.05 eV for C (1%; 10 molecules; 0.03 eV in the final-state part alone), 0.05 eV for Zr (2%; 4 molecules; 0.05 eV in the final-state part alone) and 0.03 eV for O (2%; 8 molecules; 0.05 eV in the final-state part alone). In tests on a few insulators and semiconductors, a line moved by 0.03 eV on average and 0.16 at most with the holes twice as far apart, at the same coverage (21 holes, in PBEsol); by 0.03 eV on average and 0.10 at most with a thicker slab (9 holes, in PBEsol); by 0.01 eV on average and 0.08 at most with a finer k-mesh (15 holes, in PBEsol); by 0.03 eV on average and 0.13 at most with a cutoff of 600 eV and exact projectors (9 holes, in r²SCAN). Between our thin slabs of one compound, the distance of the substrate's own lines from each other varies by up to about 0.4 eV (0.7 in SrTiO₃). No shift of a surface species from a free molecule was checked against measurements, and such a one also has the error of the face's vacuum level. The lines are for this coverage, and include the field of the species in the other cells. In three PBEsol tests outside metals, a quarter of the coverage moved a line by 0.14 to 0.37 eV, or 14 to 27% of the species' change to the vacuum level. A line also depends on its structure: bonds 0.02 Å shorter moved one molecule's Hf 4f by 0.22 eV.", "substrate": {"about": "Its own lines are of a hole on one atom near the clean slab's middle, which is only 4 Å under its outermost atoms, moved by their initial-state shifts to the mean of that element's atoms there.", "binding_energy_eV": {"Zr 3d5/2": {"r²SCAN": 186.73, "HSE06": 186.76, "PBEsol": 186.43}, "O 1s": {"r²SCAN": 535.15, "HSE06": 535.18, "PBEsol": 535.34}}, "standard_deviation_of_those_atoms'_levels_in_r²SCAN_eV": {"Zr": 0.09, "O": 0.29}, "electronic_permittivity_in_the_slab's_middle_in_r²SCAN": 4.9, "change_of_the_vacuum_level_from_the_clean_face's_in_r²SCAN_eV": -0.51}, "lines": [{"line": "Hf 4f7/2", "atom": "Hf1", "which_is": "Hf in Hf(NEtMe)4, bonded to 4 N, and to 2 O of the surface", "atoms_like_it_with_itself": 1, "bond_lengths_ang": {"N": [2.06, 2.09, 2.24, 2.3], "surface O": [2.15, 2.37]}, "height_over_the_clean_face's_outermost_heavy_atom_ang": 1.6, "binding_energy_eV": {"r²SCAN": 20.49, "HSE06": 20.46, "PBEsol": 20.19}, "shifts": [{"from": "free Hf(NEtMe)4's Hf bonded to 4 N", "eV": {"r²SCAN": 0.35, "HSE06": 0.33, "PBEsol": 0.32}, "initial-state_part_in_r²SCAN_eV": 1.28, "final-state_part_in_r²SCAN_eV": -0.93}], "in_r²SCAN": {"bader_charge_without_and_with_the_hole_e": [2.48, 2.51], "species'_gain_of_bader_electrons_with_the_hole": 0.28, "correction_for_the_hole's_images_already_included_eV": 2.72}}, {"line": "N 1s", "atom": "N2", "which_is": "N in Hf(NEtMe)4, bonded to 2 C and Hf, and to Zr of the surface", "atoms_like_it_with_itself": 2, "bond_lengths_ang": {"C": [1.46, 1.47], "Hf": [2.24], "surface Zr": [2.32]}, "height_over_the_clean_face's_outermost_heavy_atom_ang": 1.4, "binding_energy_eV": {"r²SCAN": 402.51, "HSE06": 402.59, "PBEsol": 402.7}, "shifts": [{"from": "free Hf(NEtMe)4's N bonded to 2 C and Hf", "eV": {"r²SCAN": -0.22, "HSE06": -0.21, "PBEsol": -0.22}, "initial-state_part_in_r²SCAN_eV": 0.85, "final-state_part_in_r²SCAN_eV": -1.07}], "in_r²SCAN": {"bader_charge_without_and_with_the_hole_e": [-1.3, -1.22], "species'_gain_of_bader_electrons_with_the_hole": 0.22, "range_of_the_like_atoms'_initial-state_shifts_from_this_one_eV": [0.0, 0.3], "correction_for_the_hole's_images_already_included_eV": 2.65}}, {"line": "C 1s", "atom": "C3", "which_is": "C in Hf(NEtMe)4, bonded to 2 H, N and C, and to Zr of the surface", "atoms_like_it_with_itself": 1, "bond_lengths_ang": {"H": [1.1, 1.12], "N": [1.47], "C": [1.53], "surface Zr": [2.91]}, "height_over_the_clean_face's_outermost_heavy_atom_ang": 1.2, "binding_energy_eV": {"r²SCAN": 290.72, "HSE06": 290.79, "PBEsol": 290.68}, "shifts": [{"from": "free Hf(NEtMe)4's C bonded to 2 H, N and C", "eV": {"r²SCAN": -0.11, "HSE06": -0.07, "PBEsol": -0.16}, "initial-state_part_in_r²SCAN_eV": 1.33, "final-state_part_in_r²SCAN_eV": -1.44}], "in_r²SCAN": {"bader_charge_without_and_with_the_hole_e": [0.39, -0.76], "species'_gain_of_bader_electrons_with_the_hole": 0.16, "correction_for_the_hole's_images_already_included_eV": 2.62}}, {"line": "N 1s", "atom": "N4", "which_is": "N in Hf(NEtMe)4, bonded to 2 C and Hf", "atoms_like_it_with_itself": 2, "bond_lengths_ang": {"C": [1.45, 1.46], "Hf": [2.09]}, "height_over_the_clean_face's_outermost_heavy_atom_ang": 2.7, "binding_energy_eV": {"r²SCAN": 402.1, "HSE06": 402.11, "PBEsol": 402.31}, "shifts": [{"from": "free Hf(NEtMe)4's N bonded to 2 C and Hf", "eV": {"r²SCAN": -0.67, "HSE06": -0.71, "PBEsol": -0.64}, "initial-state_part_in_r²SCAN_eV": 0.27, "final-state_part_in_r²SCAN_eV": -0.94}], "in_r²SCAN": {"bader_charge_without_and_with_the_hole_e": [-1.27, -1.2], "species'_gain_of_bader_electrons_with_the_hole": 0.18, "range_of_the_like_atoms'_initial-state_shifts_from_this_one_eV": [0.0, 0.32], "correction_for_the_hole's_images_already_included_eV": 2.79}}, {"line": "C 1s", "atom": "C5", "which_is": "C in Hf(NEtMe)4, bonded to 3 H and N", "atoms_like_it_with_itself": 4, "bond_lengths_ang": {"H": [1.09, 1.09, 1.1], "N": [1.46]}, "height_over_the_clean_face's_outermost_heavy_atom_ang": 1.7, "binding_energy_eV": {"r²SCAN": 289.98, "HSE06": 290.0, "PBEsol": 289.95}, "shifts": [{"from": "free Hf(NEtMe)4's C bonded to 3 H and N (the mean of 4 such atoms, at 290.79 eV in r²SCAN, which lie from 290.73 to 290.92)", "eV": {"r²SCAN": -0.81, "HSE06": -0.82, "PBEsol": -0.81}, "initial-state_part_in_r²SCAN_eV": 0.39, "final-state_part_in_r²SCAN_eV": -1.2}], "in_r²SCAN": {"bader_charge_without_and_with_the_hole_e": [0.35, -0.78], "species'_gain_of_bader_electrons_with_the_hole": 0.15, "range_of_the_like_atoms'_initial-state_shifts_from_this_one_eV": [-0.04, 0.11], "correction_for_the_hole's_images_already_included_eV": 2.66}}, {"line": "C 1s", "atom": "C6", "which_is": "C in Hf(NEtMe)4, bonded to 2 H, N and C", "atoms_like_it_with_itself": 3, "bond_lengths_ang": {"H": [1.1, 1.1], "N": [1.46], "C": [1.53]}, "height_over_the_clean_face's_outermost_heavy_atom_ang": 4.0, "binding_energy_eV": {"r²SCAN": 290.36, "HSE06": 290.37, "PBEsol": 290.41}, "shifts": [{"from": "free Hf(NEtMe)4's C bonded to 2 H, N and C", "eV": {"r²SCAN": -0.46, "HSE06": -0.49, "PBEsol": -0.43}, "initial-state_part_in_r²SCAN_eV": 0.5, "final-state_part_in_r²SCAN_eV": -0.96}], "in_r²SCAN": {"bader_charge_without_and_with_the_hole_e": [0.41, -0.73], "species'_gain_of_bader_electrons_with_the_hole": 0.16, "range_of_the_like_atoms'_initial-state_shifts_from_this_one_eV": [-0.06, 0.11], "correction_for_the_hole's_images_already_included_eV": 2.95}}, {"line": "C 1s", "atom": "C7", "which_is": "C in Hf(NEtMe)4, bonded to 3 H and C", "atoms_like_it_with_itself": 4, "bond_lengths_ang": {"H": [1.09, 1.09, 1.09], "C": [1.53]}, "height_over_the_clean_face's_outermost_heavy_atom_ang": 5.0, "binding_energy_eV": {"r²SCAN": 289.76, "HSE06": 289.76, "PBEsol": 289.8}, "shifts": [{"from": "free Hf(NEtMe)4's C bonded to 3 H and C", "eV": {"r²SCAN": -0.35, "HSE06": -0.36, "PBEsol": -0.3}, "initial-state_part_in_r²SCAN_eV": 0.51, "final-state_part_in_r²SCAN_eV": -0.86}], "in_r²SCAN": {"bader_charge_without_and_with_the_hole_e": [0.02, -1.09], "species'_gain_of_bader_electrons_with_the_hole": 0.15, "range_of_the_like_atoms'_initial-state_shifts_from_this_one_eV": [0.0, 0.22], "correction_for_the_hole's_images_already_included_eV": 3.09}}, {"line": "Zr 3d5/2", "atom": "Zr8", "which_is": "surface Zr bonded to 6 O and H, and to C of the species", "atoms_like_it_with_itself": 1, "bond_lengths_ang": {"O": [2.07, 2.09, 2.12, 2.13, 2.13, 2.15], "H": [2.28], "species C": [2.91]}, "height_over_the_clean_face's_outermost_heavy_atom_ang": -1.5, "doubt": "Its energy was slow to settle, probably as electrons drifted into a level that the hole pulls down. So every functional's value may include some or all of that transfer, and a measured line may be split, or lie higher. ", "binding_energy_eV": {"r²SCAN": 186.63, "HSE06": 186.72, "PBEsol": 186.31}, "shifts": [{"from": "the substrate's own line", "eV": {"r²SCAN": -0.1, "HSE06": -0.04, "PBEsol": -0.12}, "initial-state_part_in_r²SCAN_eV": -0.05, "final-state_part_in_r²SCAN_eV": -0.05}], "in_r²SCAN": {"bader_charge_without_and_with_the_hole_e": [2.61, 2.63], "correction_for_the_hole's_images_already_included_eV": 2.42}}, {"line": "O 1s", "atom": "O9", "which_is": "surface O bonded to 3 Zr, and to Hf of the species", "atoms_like_it_with_itself": 1, "bond_lengths_ang": {"Zr": [2.2, 2.32, 2.36], "species Hf": [2.37]}, "height_over_the_clean_face's_outermost_heavy_atom_ang": -0.4, "binding_energy_eV": {"r²SCAN": 534.95, "HSE06": 534.97, "PBEsol": 535.12}, "shifts": [{"from": "the substrate's own line", "eV": {"r²SCAN": -0.19, "HSE06": -0.21, "PBEsol": -0.22}, "initial-state_part_in_r²SCAN_eV": -0.12, "final-state_part_in_r²SCAN_eV": -0.07}], "in_r²SCAN": {"bader_charge_without_and_with_the_hole_e": [-1.38, -0.85], "correction_for_the_hole's_images_already_included_eV": 2.5}}, {"line": "Zr 3d5/2", "atom": "Zr10", "which_is": "surface Zr bonded to 6 O, and to N of the species", "atoms_like_it_with_itself": 2, "bond_lengths_ang": {"O": [2.07, 2.1, 2.17, 2.18, 2.18, 2.36], "species N": [2.32]}, "height_over_the_clean_face's_outermost_heavy_atom_ang": -0.8, "binding_energy_eV": {"r²SCAN": 186.43, "HSE06": 186.46, "PBEsol": 186.12}, "shifts": [{"from": "the substrate's own line", "eV": {"r²SCAN": -0.3, "HSE06": -0.3, "PBEsol": -0.31}, "initial-state_part_in_r²SCAN_eV": -0.24, "final-state_part_in_r²SCAN_eV": -0.06}], "in_r²SCAN": {"bader_charge_without_and_with_the_hole_e": [2.62, 2.64], "range_of_the_like_atoms'_initial-state_shifts_from_this_one_eV": [0.0, 0.18], "correction_for_the_hole's_images_already_included_eV": 2.48}}, {"line": "O 1s", "atom": "O11", "which_is": "surface O bonded to 2 Zr, and to Hf of the species", "atoms_like_it_with_itself": 1, "bond_lengths_ang": {"Zr": [2.08, 2.18], "species Hf": [2.15]}, "height_over_the_clean_face's_outermost_heavy_atom_ang": 0.1, "binding_energy_eV": {"r²SCAN": 534.58, "HSE06": 534.56, "PBEsol": 534.77}, "shifts": [{"from": "the substrate's own line", "eV": {"r²SCAN": -0.57, "HSE06": -0.62, "PBEsol": -0.57}, "initial-state_part_in_r²SCAN_eV": -0.6, "final-state_part_in_r²SCAN_eV": 0.03}], "in_r²SCAN": {"bader_charge_without_and_with_the_hole_e": [-1.31, -0.81], "correction_for_the_hole's_images_already_included_eV": 2.52}}], "agreement_of_the_functionals": {"shifts_whose_sign_they_agree_on": 9, "shifts_whose_sign_they_disagree_on": 0, "other_shifts_within_0.1_eV_of_zero_in_one_or_more": 2, "their_mean_span": "0.04 eV, or 12% of the shifts' mean size"}, "clean_face's_top_atoms'_binding_energies_in_r²SCAN_eV": ["O bonded to 2 Zr, 0.0 Å deep: 534.21", "Zr bonded to 6 O, 1.4 Å deep: 186.75", "O bonded to 3 Zr, 0.4 Å deep: 534.88", "Zr bonded to 7 O, 1.4 Å deep: 186.50", "O bonded to 4 Zr, 2.1 Å deep: 535.05", "O bonded to 3 Zr, 0.9 Å deep: 534.73", "O bonded to 3 Zr, 2.5 Å deep: 534.99"], "structure": {"about": "In Å, with z along the outward normal. The atoms with lines are numbered, and the rest of the species and the slab's nearest atoms follow.", "cell_ang": [[11.97, 0.0, 0.0], [-4.981, 11.115, 0.0], [0.0, 0.0, 25.0]], "atoms": ["Hf1 0.00 0.00 0.00", "N2 -0.61 2.15 -0.21", "C3 1.64 -2.69 -0.39", "N4 -1.78 -0.40 1.03", "C5 -2.01 2.45 0.07", "C6 -2.02 0.05 2.39", "C7 -2.25 -1.07 3.40", "Zr8 2.44 -3.32 -3.11", "O9 -1.28 -0.03 -1.99", "Zr10 -0.18 2.00 -2.49", "O11 1.32 0.73 -1.54", "C 2.21 -3.06 0.97", "N 0.24 -2.24 -0.47", "C -0.56 -3.15 0.37", "H 2.11 -2.25 1.68", "H 1.74 -3.96 1.37", "H 3.28 -3.27 0.85", "H 1.73 -3.64 -0.97", "H 2.29 -1.92 -0.83", "H -1.62 -2.98 0.23", "H -0.34 -4.20 0.12", "H -0.34 -3.02 1.44", "C 3.97 0.04 1.34", "C 2.72 0.92 1.26", "N 1.46 0.21 1.44", "C 1.30 -0.23 2.82", "H 3.96 -0.72 0.55", "H 4.07 -0.47 2.30", "H 4.87 0.65 1.20", "H 2.80 1.72 2.01", "H 2.72 1.39 0.27", "H 2.16 -0.80 3.18", "H 0.42 -0.87 2.93", "H 1.18 0.63 3.50", "C 0.13 3.31 1.91", "C 0.25 3.17 0.40", "H 0.38 2.37 2.40", "H -0.87 3.61 2.22", "H 0.83 4.08 2.27", "H 0.01 4.16 -0.05", "H 1.28 2.96 0.13", "H -2.68 1.86 -0.58", "H -2.24 3.51 -0.12", "H -2.31 2.21 1.09", "C -3.01 -0.88 0.44", "H -2.38 -0.65 4.41", "H -1.41 -1.76 3.43", "H -3.15 -1.64 3.17", "H -1.18 0.67 2.72", "H -2.90 0.72 2.41", "H -3.75 -0.06 0.32", "H -3.51 -1.66 1.03", "H -2.85 -1.33 -0.55", "O 0.48 -3.93 -2.82", "O 1.22 3.53 -2.51", "Zr 2.50 0.12 -3.13", "O 2.86 -5.30 -3.64", "O 0.86 1.13 -4.08", "O 2.09 -3.40 -5.21", "O 3.68 -1.74 -3.79", "O 1.28 -1.54 -3.04", "O 4.35 -3.73 -2.21", "O -1.97 1.92 -3.72", "O -1.26 3.88 -2.23", "Zr -3.20 0.36 -2.99", "Zr -0.69 -2.16 -2.69", "O -1.95 -3.73 -2.09", "O -2.73 -1.63 -3.50", "O -4.90 -2.74 -1.63", "O -4.35 2.17 -2.76", "O 4.37 0.06 -2.08", "O -4.21 4.72 -1.65", "Zr -0.80 -5.57 -2.56", "Zr -0.04 5.39 -2.84", "Zr -3.17 3.86 -3.10", "O -5.13 -0.15 -2.53", "O 3.54 2.05 -3.58"]}, "run_times": ["the ground state of a slab in VASP, in PBEsol and then r²SCAN and then HSE06, with its answer to a field (157 atoms): 3,596 s on 16 vCPUs (Intel Xeon).", "a core hole of a slab in VASP, in PBEsol and then r²SCAN and then HSE06, 11 runs (157 atoms): 2,026 to 4,072 s each on 16 vCPUs (AMD EPYC, Intel Xeon)."]}